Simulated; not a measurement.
{"what": "The passage of one Al atom through monolayer 1H-TaS₂ with two S vacancies, one in each face and as close as they can be.", "series": ["Metals through monolayer 1H-TaS₂ with two S vacancies, one in each face and as close as they can be (the metal changes)", "Al through openings in monolayer 1H-TaS₂ (the opening changes)", "Al through sheets with two chalcogen vacancies, one in each face and as close as they can be (the sheet changes)"], "method": "Plane-wave PAW DFT in our DFT code, with a smooth cutoff about 330 eV, Gaussian smearing of 0.1 eV, a dipole correction and a search for lower electronic states at each minimum and top. Structures, and every value that names no other method, are from rev-vdW-DF2 on a shifted 2×2 k-mesh, at its own lattice constant. The values of r²SCAN+rVV10, RPBE are single points at those structures, and not their own minima or saddles. RPBE has no dispersion. In our tests r²SCAN+rVV10 made cells of this sheet magnetic with no guest, which is probably false and makes that method's values noisy. Each value under energies includes the change that rev-vdW-DF2 gave on a shifted 4×4 k-mesh. The periodic cell is neutral, with one guest, and the sheet free-standing, with no substrate, metal film or field. Energies are static, with no zero-point or thermal terms, and with collinear spin and no spin–orbit coupling.", "search": "The learned potential PET-MAD-S 1.6 proposed the structures: it dropped the atom on up to ten spots of each face (or of one, where they're alike) and put it at 16 random places in the sheet, all within 2.5 Å of the defect's middle, and relaxed 14 ways through, of which 3 had their minima relaxed in DFT. The minima and tops given here were then relaxed in rev-vdW-DF2, with every atom free and the cell fixed, the tops by a climbing elastic band. The atom was also dropped into the widest channel in rev-vdW-DF2 itself. The path is the lowest over all those hops, which may be joined through copies by symmetry. Hops that looked far lower than the highest weren't climbed. No path was tried on which the atom stays behind in place of one of the sheet's, so a lower route may exist.", "lab_check": "The barriers are unchecked, as we found no measured one for a metal's passage through a known opening. Against related measurements, mostly on supported sheets or bulk crystals, r²SCAN+rVV10 missed two of our marks. Taking a top under the free atom's energy plus 0.3 eV as passable, it gave 4 of 5 reported outcomes (3 of them inferred with DFT's help), but not the only one that was blocked, Au at bilayer silica. For K on graphene it gave a binding 46% (0.46 eV) stronger, and a height just over 7% lower, than those on graphite, against marks of 25% and 7%. It met our marks on 6 bond lengths in graphene's holes (1.2% off on average; 4 are EXAFS fits of N-doped carbon powders) and on adatoms' sites and magnetism (5 of 6 right, but not Co's site).", "known_errors": "The search can miss a lower path or minimum. A second one, with other random starts and twice the effort, moved 5 of 58 random cases' barriers by over 0.1 eV: one down by 0.4 eV (53%), and four up by 8 to 14%. Another learned potential led DFT to a barrier over 0.1 eV lower in 2 of 27 (by 4 to 5%), and to such a deeper minimum in 1 of 28 (by 7% of its binding). Cells about twice as large moved 10 barriers by 0.05 eV on average (1.5% of their mean, but 45% of the smallest), and their binding energies by up to 7%, though the cases that depend most on the k-mesh weren't among them. In 4 cases VASP, on the same structures, differed by up to 0.02 eV in the barrier (at most 8%) and up to 0.13 eV in the binding energy (29% of that one).", "definitions": "A minimum counts if the guest has pulled none of the sheet's atoms from its place and lies within 3.3 Å of the defect's axis, or else only where no other was found. A landing is the lowest such one that an atom dropped from that side relaxed into, which can lie within the sheet, or at which the proposed paths stopped at over 2.1 Å from the middle on that side, if the way from there has the same top. A barrier is the path's top over that landing, so it leaves out the energy to get away again afterwards. The binding energy is the free atom's and the empty sheet's, less that of the deepest minimum that counts, which needn't lie on the path. A height is over the sheet's middle plane, as that lies about the atom. The solid metal is fcc Al.", "empty_sheet": {"cell": "Ta16S30", "unstrained_lattice_constant_A": 3.325, "faces_are_alike": true, "widest_straight_channel_radius_to_the_nuclei_A": 1.89, "cell_moment_muB": {"rev-vdW-DF2": 0.0, "r²SCAN+rVV10": 0.42, "RPBE": 0.0}, "work_function_of_the_upper_face_eV": 5.96, "about": "This is the lowest form that was found from starts near the plain cut. One whose atoms have hopped to other sites could be lower.", "largest_move_as_the_opening_relaxed_A": 0.08}, "free_atom_moment_muB": {"rev-vdW-DF2": 1.0, "r²SCAN+rVV10": 1.0, "RPBE": 1.0}, "energies": {"barrier_from_above_eV": {"rev-vdW-DF2": 1.99, "r²SCAN+rVV10": 2.15, "RPBE": 1.9}, "binding_energy_eV": {"rev-vdW-DF2": 3.71, "r²SCAN+rVV10": 3.93, "RPBE": 3.21}, "top_over_the_free_atom_eV": {"rev-vdW-DF2": -1.72, "r²SCAN+rVV10": -1.78, "RPBE": -1.31}, "deepest_minimum_over_the_solid_metal_eV": {"rev-vdW-DF2": -0.37}, "top_over_the_solid_metal_eV": {"rev-vdW-DF2": 1.62}, "deepest_minimum_over_an_adatom_on_the_perfect_sheet_eV": {"rev-vdW-DF2": -0.28, "r²SCAN+rVV10": -0.53, "RPBE": -0.3}, "top_over_an_adatom_on_the_perfect_sheet_eV": {"rev-vdW-DF2": 1.71, "r²SCAN+rVV10": 1.61, "RPBE": 1.6}}, "agreement": {"barrier_from_above": "The 3 functionals span 0.25 eV (13% of rev-vdW-DF2's value), and agree on the sign.", "binding_energy": "The 3 functionals span 0.72 eV (19% of rev-vdW-DF2's value), and agree on the sign.", "top_over_the_free_atom": "The 3 functionals span 0.47 eV (27% of rev-vdW-DF2's value), and agree on the sign."}, "rates": {"about": "log₁₀ of the passages a second of an atom at the upper landing, by Arrhenius's law with an assumed, and not calculated, attempt frequency of 10¹³ per second. It leaves out getting away on the far side, and the atom's leaving by easier ways.", "at_100_C": {"rev-vdW-DF2": -13.9, "r²SCAN+rVV10": -16.0, "RPBE": -12.7, "spread_in_decades": 3.4}, "at_400_C": {"rev-vdW-DF2": -1.9, "r²SCAN+rVV10": -3.1, "RPBE": -1.2, "spread_in_decades": 1.9}}, "landing_from_above": {"height_A": 2.04, "nearest_neighbours_A": {"S": [2.31, 2.31], "Ta": [2.69, 2.69]}, "guest_hirshfeld_moment_muB": 0.0, "guest_bader_charge_e": 1.08, "largest_move_of_a_sheet_atom_A": 0.17, "cell_moment_muB": {"rev-vdW-DF2": 0.0, "r²SCAN+rVV10": 0.61, "RPBE": 0.0}, "work_function_of_the_upper_face_eV": 5.6}, "top_of_the_path": {"height_A": 1.24, "nearest_neighbours_A": {"S": [2.45], "Ta": [2.69, 2.76, 3.06]}, "guest_hirshfeld_moment_muB": 0.0, "guest_bader_charge_e": 0.81, "sheet_bonds_opened": ["S–Ta from 2.50 to 4.31 Å"], "sheet_bonds_made": ["S–Ta from 4.08 to 2.47 Å"], "largest_move_of_a_sheet_atom_A": 1.44, "cell_moment_muB": {"rev-vdW-DF2": 0.0, "r²SCAN+rVV10": 0.77, "RPBE": 0.0}, "work_function_of_the_upper_face_eV": 5.64, "energy_of_bending_the_sheet_alone_eV": 2.48}, "path": {"about": "From above to below, in rev-vdW-DF2, without the finer mesh. Energies count from the landing from above, and the images' include the smearing's entropy.", "steps": [{"minimum_eV": 0.0, "height_A": 2.04, "nearest_neighbours_A": {"S": [2.31, 2.31], "Ta": [2.69, 2.69]}}, {"hop": "climbed", "top_eV": 1.9, "images_height_A": [2.04, 2.09, 2.02, 1.88, 1.62, 1.55, 1.63], "images_eV": [0.0, 0.43, 0.08, 0.73, 1.64, 1.9, 1.58], "images_cell_moment_muB": [0, 0, 0, 0, 0, 0, 0], "its_dips_relaxed": [{"minimum_eV": 0.0, "height_A": 2.04, "nearest_neighbours_A": {"S": [2.31, 2.31], "Ta": [2.69, 2.69]}}]}, {"minimum_eV": 1.57, "height_A": 1.63, "nearest_neighbours_A": {"S": [2.33, 2.41], "Ta": [2.9, 2.91, 2.93]}}, {"hop": "climbed", "top_eV": 1.98, "images_height_A": [1.63, 1.56, 1.24, 0.76, 0.16, -0.23, -0.63, -0.7], "images_eV": [1.58, 1.84, 2.0, 1.84, 1.65, 1.54, 1.49, 1.42], "images_cell_moment_muB": [0, 0, 0, 0, 0, 0, 0, 0]}, {"minimum_eV": 1.41, "height_A": -0.7, "nearest_neighbours_A": {"S": [2.28, 2.42], "Ta": [2.82, 2.94, 3.08]}}, {"hop": "climbed", "top_eV": 1.58, "images_height_A": [-0.7, -1.16, -1.38, -1.52, -1.72, -2.05, -2.08, -2.04], "images_eV": [1.42, 1.59, 1.48, 1.51, 0.66, 0.42, 0.34, 0.0], "images_cell_moment_muB": [0, 0, 0, 0, 0, 0, 0, 0]}, {"minimum_eV": 0.0, "height_A": -2.04, "nearest_neighbours_A": {"S": [2.31, 2.31], "Ta": [2.69, 2.69]}}], "crosses_this_far_from_the_axis_A": 1.2, "higher_paths_tops_eV": [2.04, 2.12]}, "structures": {"about": "Cartesian positions in Å, from rev-vdW-DF2, of the guest and of 24 of the sheet's atoms about its way.", "cell": [[13.302, 0.0, 0.0], [-6.651, 11.52, 0.0], [0.0, 0.0, 17.0]], "empty": ["Ta -1.70 0.98 0.00", "Ta -3.27 3.82 0.00", "S -1.63 2.81 1.59", "S -1.63 2.81 -1.59", "Ta 0.00 -1.87 0.00", "S 1.60 -2.83 1.56", "S 1.60 -2.83 -1.56", "Ta 1.62 0.94 0.00", "S 3.25 0.03 1.56", "S 3.25 0.03 -1.56", "Ta -0.02 3.83 0.00", "S 1.65 2.81 1.55", "S 1.65 2.81 -1.55", "S 0.02 5.75 1.58", "S 0.02 5.75 -1.58", "Ta 3.28 -1.90 0.00", "Ta 4.99 0.97 0.00", "Ta 3.32 3.88 0.00", "Ta -4.94 0.92 0.00", "S -3.25 0.01 1.59", "S -3.25 0.01 -1.59", "Ta -3.33 -1.90 0.00", "S -1.61 -2.83 1.55", "S -1.61 -2.83 -1.55"], "landing_from_above": ["Al 0.00 1.37 2.08", "Ta -1.62 0.88 -0.01", "Ta -3.36 3.88 0.00", "S -1.69 2.90 1.69", "S -1.65 2.81 -1.49", "Ta 0.00 -1.82 -0.03", "S 1.60 -2.82 1.53", "S 1.60 -2.83 -1.57", "Ta 1.62 0.88 -0.01", "S 3.27 0.02 1.55", "S 3.25 0.01 -1.59", "Ta 0.00 3.81 0.05", "S 1.68 2.89 1.69", "S 1.65 2.81 -1.49", "S 0.00 5.77 1.58", "S 0.00 5.72 -1.53", "Ta 3.30 -1.90 -0.02", "Ta 5.02 0.93 -0.03", "Ta 3.36 3.87 0.01", "Ta -5.01 0.94 -0.03", "S -3.28 0.02 1.55", "S -3.25 0.02 -1.59", "Ta -3.30 -1.90 -0.02", "S -1.61 -2.82 1.53", "S -1.60 -2.84 -1.57"], "top_of_the_path": ["Al -0.36 0.87 1.44", "Ta -2.94 1.13 0.72", "Ta -3.27 4.05 -0.13", "S -1.59 2.94 1.87", "S -1.68 2.60 -1.24", "Ta 0.13 -1.85 0.14", "S 1.73 -2.83 1.62", "S 1.58 -2.78 -1.54", "Ta 1.95 0.93 -0.09", "S 3.45 0.00 1.53", "S 3.29 -0.06 -1.76", "Ta 0.01 3.86 0.06", "S 1.63 2.79 1.59", "S 1.58 2.82 -1.57", "S 0.00 5.77 1.61", "S 0.02 5.73 -1.52", "Ta 3.35 -1.93 -0.04", "Ta 4.94 1.00 -0.19", "Ta 3.34 3.78 -0.03", "Ta -5.37 1.18 -0.83", "S -2.96 -0.41 2.37", "S -3.41 -0.08 -1.27", "Ta -3.23 -1.98 0.29", "S -1.47 -2.94 1.70", "S -1.59 -2.73 -1.39"]}, "run_times": ["relaxation with rev-vdW-DF2 in our DFT code (3 atoms): 9 s on 8 vCPUs (AMD EPYC).", "starting structures, relaxed by the learned potential PET-MAD-S 1.6 (46 atoms): 27 s on 4 vCPUs (AMD EPYC).", "rev-vdW-DF2 relaxations in our DFT code, with searches for lower electronic states, 23 runs (46 to 47 atoms): 79 to 323 s each on 16 vCPUs (AMD EPYC).", "a search for resting places and paths, by the learned potential PET-MAD-S 1.6 (47 atoms): 595 s on 8 vCPUs (AMD EPYC).", "rev-vdW-DF2 climbing elastic band in our DFT code, with a search for lower electronic states at its top, 6 runs (47 atoms): 365 to 639 s each on 16 vCPUs (AMD EPYC, Intel Xeon).", "single points in our DFT code, with searches for lower electronic states, by rev-vdW-DF2, r²SCAN+rVV10, RPBE, 4 runs (1 to 47 atoms): 67 to 1,372 s each on 16 vCPUs (AMD EPYC).", "single points in our DFT code, with searches for lower electronic states, by rev-vdW-DF2 (46 atoms): 76 s on 16 vCPUs (AMD EPYC).", "rev-vdW-DF2 relaxation of the solid metal in our DFT code (1 atoms): 9 s on 8 vCPUs (AMD EPYC)."]}